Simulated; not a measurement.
{"formula": "Cs2AgMnCl5", "space_group": "Cmc2_1", "property": "orbital make-up of the electronic states", "method": {"name": "r²SCAN+U+rVV10 (U = 1.7 eV on Mn), with Löwdin's projections of the states", "program": "our DFT code", "known_error": "In our tests on eleven compounds of Cr to Ni, VASP's U, which acts on other orbitals than our DFT code's, gave the d states 1 to 9 points more of the valence edge, in one made the lowest empty state another band's, and moved the d states' centre up by up to 0.4 eV and the anion's p down by up to 0.6 in the five where those were compared, while another choice of orbitals often changes a share by 10 to 60% of itself."}, "notes": ["Our DFT code projects the states on free atoms' orbitals, made orthogonal by Löwdin's method, and our own script averages over energy, so counts and shares are approximate.", "A shell's centre is the mean energy of the middle 80% of its filled states, over all its element's atoms, and its marks are the means around their 10% and 90% points. Its count includes its share of the bonds, so a formally empty shell has one too.", "Energies are from the valence-band top, and states are counted down to −12 eV, or −17 for Cs 5p and Cl 3p. A shell may have gaps between its marks, so its centre is a mean and needn't be a level. Weight in a distant band can pull a mark far out, and the centre too.", "The U lowers the filled states of the shell that it acts on and raises the empty ones, so these figures depend on its size.", "The shares of the highest filled and the lowest empty state are means over any states that are degenerate with them. Those within 0.3 eV can differ, since a flatter band nearby can outweigh that state.", "The empty d shell of Cs isn't projected on, so the other atoms' shares take in part of that weight.", "These states are calculated without spin–orbit coupling, which would split Cs 5p.", "The remaining notes are on the crystal's structure and ground state.", "In our tests on five chlorides and bromides, the gap in r²SCAN with a U was up to 1.5 eV too narrow.", "r²SCAN+U+rVV10 can choose the wrong magnetic order, or give one to a crystal that really has none."], "caution": "Some of these results are doubtful; see the notes after them.", "values": {"filled_shells": {"Cs 5p": {"electrons_per_atom": 6.0, "centre_eV": -6.53, "lower_mark_eV": -6.8, "upper_mark_eV": -6.0}, "Ag 4d": {"electrons_per_atom": 9.9, "centre_eV": -1.57, "lower_mark_eV": -2.9, "upper_mark_eV": -0.2}, "Mn 3d": {"electrons_per_atom": 5.2, "centre_eV": -2.93, "lower_mark_eV": -4.0, "upper_mark_eV": -0.9}, "Cl 3p": {"electrons_per_atom": 5.7, "centre_eV": -1.98, "lower_mark_eV": -3.7, "upper_mark_eV": -0.5}}, "shares_within_0.3_eV_of_the_valence_band_top_percent": {"Cl 3p": 54, "Ag 4d": 37, "Mn 3d": 7, "the rest": 2}, "shares_within_0.3_eV_of_the_conduction_band_bottom_percent": {"Cl 3p": 11, "Mn 3d": 3, "the rest": 85}, "shares_of_the_highest_filled_state_percent": {"Cl 3p": 54, "Ag 4d": 41, "Mn 3d": 3, "the rest": 2}, "shares_of_the_lowest_empty_state_percent": {"Cl 3p": 8, "Mn 3d": 2, "the rest": 90}}, "structure": {"cell": {"a": 4.292, "b": 18.956, "c": 13.262}, "sites": [["Cs", "4a", 0, 0.1162, 0], ["Cs", "4a", 0, 0.1285, 0.3823], ["Ag", "4a", 0, 0.2284, 0.7039], ["Mn", "4a", 0, 0.4077, 0.169], ["Cl", "4a", 0, 0.0451, 0.7355], ["Cl", "4a", 0, 0.2986, 0.0653], ["Cl", "4a", 0, 0.3155, 0.316], ["Cl", "4a", 0, 0.3604, 0.692], ["Cl", "4a", 0, 0.4776, 0.0156]], "relaxed_in": "r²SCAN+U+rVV10 (U = 1.7 eV on Mn)", "starting_structure": "a calculated one from the Alexandria database"}, "ground_state": {"method": "r²SCAN+U+rVV10", "program": "our DFT code", "energy_above_hull_meV_per_atom": 64, "magnetic_order": "antiferromagnetic"}, "notes_on_the_results": {"notes": ["The highest energy at which Cs 5p holds most of the states is −6.21 eV, and the next band begins 2.00 eV above that.", "The rest of the states lies in shells that aren't named, such as most elements' outer s, or in no orbital, as between the atoms. At the conduction-band bottom it is so large that the named shells are a poor description. Most metals' empty p shells aren't projected on, so their neighbours' counts and shares take in part of that weight."]}, "run_times": {"this_property": ["Our DFT code, r²SCAN+U+rVV10 single point with density of states (36 atoms, 3×3×3 k-mesh, 210-point k-mesh for the density of states, spin-polarised): 17 min on 16 vCPUs (Intel Xeon)."]}}